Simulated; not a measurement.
{"formula": "Ca2Zn6Ge3", "space_group": "P-62m", "property": "electron–phonon coupling and superconductivity", "method": {"name": "Harmonic phonons and their coupling to the electrons by linear response in r²SCAN, without spin–orbit coupling, and then the isotropic Eliashberg equations, with an assumed μ* of 0.13, the conventional value (arXiv:cond-mat/9604124), which we take at the phonons' root mean square energy", "program": "dft", "known_error": "In our tests on 39 superconductors it gave 0.3 to 5.5 times the measured transition temperature, and typically 1.3 times, on 20 its λ was typically 1.5 times the value inferred from experiment, and a few metals that hardly superconduct, or don't, got transitions of up to 12 K."}, "notes": ["The mesh of phonons stands for a supercell 12 Å wide. The electrons' smearing of 0.4 eV, with which the phonons were calculated, can hide a weak charge-density wave. For the sums over the Fermi surface, the phonons and their coupling were interpolated onto a much denser mesh.", "Our own script gets the gap at 0 K, which is Δ and not 2Δ, from the isotropic transition by Mitrović's fit, the coherence length from that gap, and the penetration depth from λ and the plasma energy, as means over directions for a crystal without defects."], "caution": "Some of these results are doubtful; see the notes after them.", "values": {"electron_phonon_coupling_lambda": 0.44, "lambda_by_the_element_that_moves": {"Ca": 0.05, "Zn": 0.3, "Ge": 0.09}, "three_lowest_branches_share_of_lambda_percent": 28, "most_strongly_coupled_share_of_the_zone_that_gives_half_of_lambda_percent": 37, "superconducting_temperature_K": 0.42, "superconducting_temperature_at_other_mu_star_K": {"0.10": 0.85, "0.16": 0.17}, "superconducting_temperature_anisotropic_K": 0.43, "superconducting_temperature_by_mcmillans_formula_K": 0.49, "superconducting_temperature_by_allen_and_dynes_formula_K": 0.49, "superconducting_gap_meV": 0.064, "london_penetration_depth_nm": 77, "coherence_length_nm": 1400, "sommerfeld_coefficient_with_phonon_enhancement_mJ_per_K2_per_mol_of_formula_units": 7.1, "states_of_both_spins_at_fermi_level_per_eV_per_atom": 0.19, "plasma_energy_eV": 3.1, "root_mean_square_fermi_speed_1e6_m_per_s": 0.6, "coupling_weighted_logarithmic_mean_phonon_energy_meV": 12, "coupling_weighted_root_mean_square_phonon_energy_meV": 15, "lambda_times_mean_square_phonon_energy_meV2": 97, "phonon_energy_below_which_half_of_lambda_lies_meV": 10, "highest_phonon_energy_meV": 31}, "structure": {"cell": {"a": 7.558, "c": 4.143}, "sites": [["Ca", "2c", "1/3", "2/3", 0], ["Zn", "3f", 0.1894, 0, 0], ["Zn", "3g", 0.7041, 0, 0.5], ["Ge", "3g", 0.3701, 0, 0.5]], "relaxed_in": "r²SCAN", "starting_structure": "a calculated one, made by putting other elements into a structure from the Materials Project or the Crystallography Open Database and relaxing it with the learned potential PET-OMat"}, "ground_state": {"method": "r²SCAN", "program": "dft", "energy_above_hull_meV_per_atom": 0, "magnetic_order": "none"}, "notes_on_the_results": {"notes": ["The anisotropic transition temperature is from equations that let the gap vary over the Fermi surface, and follow the density of states away from the Fermi level. At a quarter of that temperature, the middle 90% of the states at the Fermi level have gaps of 0.057 to 0.070 meV, a spread of 20% of their mean. With a transition under 1 K, that spread is unsure, and isn't among the values.", "With an eighth of the points on the mesh for the Fermi surface, λ comes out within 1%, and the transition within 0.1 K. The full mesh's density of states is within 3% of the converged one. The phonons' own mesh wasn't refined. At q = (0, 0, 0.5) and q = (0.5, 0, 0.5) in the reciprocal axes of the cell that is given, where a distortion would double the primitive cell, the phonons are merely interpolated, so an instability there could be missed."]}, "run_times": {"this_property": ["r²SCAN single point, 2 runs (11 atoms): 8 s (54 k-points) and 34 s (588 k-points) on 4 vCPUs (Intel Xeon).", "r²SCAN relaxation (11 atoms, 225 k-points, 2 steps): 13 s on 16 vCPUs (Intel Xeon).", "r²SCAN DFPT electron–phonon coupling with its ground state, Boltzmann resistivity and Eliashberg equations (11 atoms, 324 k-points, 12-point q-mesh, 6,144-point fine k- and q-mesh): 14 min on 60 vCPUs (Intel Xeon).", "Together these used 14 vCPU-hours."]}}